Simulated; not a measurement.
{"formula": "Cs2Ag2ThS4", "space_group": "C2/m", "property": "electric field gradients and quadrupole couplings", "method": {"name": "r²SCAN+rVV10", "program": "dft", "known_error": "In our tests on 74 crystals, 83 quadrupole couplings of various elements lay typically 10% from the measured ones, and within 25% four times in five, though small ones can be far off."}, "notes": ["The gradients are for atoms at rest. Vzz is the tensor's principal value of largest size. A coupling is the size of eQVzz/h, for the isotope's tabulated quadrupole moment Q (Stone, IAEA, INDC(NDS)-0833, 2021). A site's number counts its element's sites in the structure's order.", "Spin–orbit coupling is left out, which can move the gradients at and beside Th. In our tests it moved some heavy elements' by next to nothing, and Bi's in Bi₂Se₃ by over half.", "We haven't compared a gradient at Th with measurement, so the known error doesn't cover it.", "The remaining notes are on the crystal's structure and ground state.", "r²SCAN+rVV10 puts Cu's and Ag's filled d levels too high, so such a compound's gap is typically 0.6 to 1.1 eV too narrow, and can close."], "structure": {"cell": {"a": 15.277, "b": 4.215, "c": 8.156, "beta": 108.83}, "sites": [["Cs", "4i", 0.1378, 0, 0.5664], ["Ag", "4i", 0.3189, 0, 0.017], ["Th", "2a", 0, 0, 0], ["S", "4i", 0.1904, 0, 0.175], ["S", "4i", 0.4858, 0, 0.2227]], "relaxed_in": "r²SCAN+rVV10", "starting_structure": "a calculated one from the Alexandria database"}, "values": {"sites": {"Cs": {"Vzz_1e21_V_per_m2": -6.94, "asymmetry": 0.12, "isotope": "133Cs", "quadrupole_coupling_size_MHz": 0.575, "highest_NQR_line_MHz": 0.123}, "Ag": {"Vzz_1e21_V_per_m2": -1.76, "asymmetry": 0.38}, "Th": {"Vzz_1e21_V_per_m2": 18.6, "asymmetry": 0.14, "isotope": "229Th", "quadrupole_coupling_size_MHz": 1395, "highest_NQR_line_MHz": 417}, "S1": {"Vzz_1e21_V_per_m2": -5.54, "asymmetry": 0.64, "Vzz_axis": "at 74° to its shortest bond (to Ag)", "isotope": "33S", "quadrupole_coupling_size_MHz": 9.29, "highest_NQR_line_MHz": 4.95}, "S2": {"Vzz_1e21_V_per_m2": 4.06, "asymmetry": 0.15, "Vzz_axis": "towards a neighbouring Ag", "isotope": "33S", "quadrupole_coupling_size_MHz": 6.81, "highest_NQR_line_MHz": 3.42}}}, "ground_state": {"method": "r²SCAN+rVV10", "program": "dft", "energy_above_hull_meV_per_atom": 0, "magnetic_order": "none"}, "notes_on_the_results": {"notes": ["By Löwdin's projections, S1's p orbital along the axis of Vzz holds 1.61 electrons, and the two across it 1.59 each on average; S2's p orbital along the axis of Vzz holds 1.57 electrons, and the two across it 1.57 each on average. These counts move charge from anions to cations, so they compare only between sites with like neighbours, and to about 0.03 electron. In our tests an imbalance of under 0.2 electron followed the gradient poorly."]}, "run_times": {"this_property": ["r²SCAN+rVV10 single point with electric field gradients (9 atoms, 160 k-points): 28 s on 4 vCPUs (Intel Xeon).", "r²SCAN+rVV10 single point (9 atoms, 160 k-points): 41 s on 4 vCPUs (Intel Xeon).", "Together these used 4.6 vCPU-minutes."]}}